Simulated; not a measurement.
{"formula": "Mg4Rh7P6", "space_group": "Im-3m", "property": "surface energy and work function", "of": {"face": "(1 1 0)", "terminations": ["2 Rh, with 2 P at 0.39 Å beneath it as cut", "Mg2RhP2, with 2 Rh at 1.39 Å beneath it as cut"]}, "method": {"name": "r²SCAN on a slab", "program": "dft", "known_error": "In our r²SCAN tests, work functions were 0.2 eV too low on average and up to 0.7 (37 faces of 16 crystals), and five elements' mean surface energies within 21% of measurement; compounds' are untested."}, "notes": ["The surface stress is rough: in our test on one face of a metal, it went from 0.8 to 1.9 N/m with the mesh and the thickness.", "The cut breaks 13.8 Mg–P (2.83 Å), 13.8 Mg–Rh (2.78 Å), 13.8 Rh–P (2.42 to 2.51 Å) and 4.6 Rh–Rh (2.78 Å) bonds per nm², for the two new faces together.", "The slab's two sides differ, so its energy and stress are their means, and any pair of numbers is in the order of the terminations.", "The slab is bare and stoichiometric. A learned potential (PET-OMat) chose its cut and starting positions, from which r²SCAN relaxed it, with its middle held. A reconstruction may have been missed, and no other thickness was tried."], "structure": {"cell": {"a": 7.849}, "sites": [["Mg", "8c", 0.25, 0.25, 0.25], ["Rh", "2a", 0, 0, 0], ["Rh", "12d", 0.25, 0, 0.5], ["P", "12e", 0.3198, 0, 0]], "relaxed_in": "r²SCAN", "starting_structure": "a measured one from the Crystallography Open Database", "slab": {"atoms": 34, "thickness_A": 11.1, "surface_cell": {"a": 6.8, "b": 6.8, "gamma": 109.5}}}, "values": {"mean_surface_energy_J_per_m2": 1.6, "work_function_eV": [4.57, 3.57], "mean_tensile_surface_stress_averaged_over_directions_N_per_m": 0.2, "outer_atoms_move_out_from_slab_middle_A": [{"Rh": -0.24}, {"Mg": -0.07, "Rh": -0.5, "P": -0.11}]}, "ground_state": {"method": "r²SCAN", "program": "dft", "energy_above_hull_meV_per_atom": 0, "magnetic_order": "none"}, "notes_on_the_results": {"notes": ["Another cut of this face gives 1.66 J/m², as the mean of its two sides."]}, "run_times": {"this_property": ["The learned potential PET-OMat, first guess at the structure, which DFT may not use (17 atoms): 7 s on 4 vCPUs (AMD EPYC).", "The learned potential PET-OMat, screening and relaxations of candidate slabs, 3 runs (at most 112 atoms): from 57 s (1 face) to 3.2 min (8 faces) on 16 vCPUs (AMD EPYC), summing to 5.7 min.", "r²SCAN relaxation in a fixed cell, 5 runs (cell with vacuum): from 38 s (34 atoms, 36 k-points, 5 steps) to 1.7 min (68 atoms, 20 k-points, 7 steps) on 16 vCPUs (AMD EPYC), summing to 4.6 min.", "r²SCAN single point, 8 runs: from 28 s (17 atoms, 833 k-points) to 82 s (68 atoms, 35 k-points, cell with vacuum) on 16 vCPUs (AMD EPYC), summing to 6.9 min.", "r²SCAN single point (17 atoms, 768 k-points): 56 s on 4 vCPUs (AMD EPYC).", "Together these used 4.6 vCPU-hours.", "These runs were for 5 cuts of its faces together."]}}